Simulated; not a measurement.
{"formula": "CsCd(NO2)3", "space_group": "R3", "property": "infrared spectrum", "method": {"name": "r²SCAN, from the harmonic vibrations at Γ and the Born charges", "program": "dft", "known_error": "In our tests of r²SCAN on 200 measured infrared and Raman lines of 41 crystals, half of the frequencies were within 1.6% and nine in ten within 7%, soft ones worst, but no intensity was compared with a measurement."}, "notes": ["By symmetry, the optical modes are 10A + 10E, seen in both Raman and infrared spectra.", "Only a few kinds of bond are examined in naming a mode's motion, so it may also stretch others.", "The lines are at their harmonic, transverse frequencies. Stability away from Γ wasn't calculated. Intensities are areas, averaged over directions and for a mole of the formula as it's written. A relative one has the largest as 100. Brackets give the direction of the field that is absorbed. Only the main shares of the kinetic energy are given.", "The remaining notes are on the crystal's structure and ground state.", "The gap in r²SCAN is typically 20 to 30% too narrow, by our tests."], "caution": "The crystal's structure or ground state is in some doubt; see the notes after the results.", "values": {"infrared_active_lines": 20, "strongest_line_cm-1": 1293, "its_intensity_km_per_mol": 1723, "total_intensity_km_per_mol": 3542, "highest_polar_longitudinal_frequency_cm-1": 1400, "lines": [{"frequency_cm-1": 64, "symmetry": "E (⊥ c)", "relative_intensity": 0, "raman_active": true, "kinetic_energy": "Cs 42%, Cd 41%"}, {"frequency_cm-1": 72, "symmetry": "A (∥ c)", "relative_intensity": 0, "raman_active": true, "kinetic_energy": "Cs 51%, Cd 28%, O 15%"}, {"frequency_cm-1": 89, "symmetry": "A (∥ c)", "relative_intensity": 0, "raman_active": true, "kinetic_energy": "O 76%", "motion": "shifts NO₂ groups"}, {"frequency_cm-1": 91, "symmetry": "E (⊥ c)", "relative_intensity": 5, "raman_active": true, "kinetic_energy": "O 67%, Cs 18%", "motion": "shifts NO₂ groups"}, {"frequency_cm-1": 124, "symmetry": "E (⊥ c)", "relative_intensity": 4, "raman_active": true, "kinetic_energy": "O 79%", "motion": "turns NO₂ groups"}, {"frequency_cm-1": 137, "symmetry": "A (∥ c)", "relative_intensity": 7, "raman_active": true, "kinetic_energy": "O 44%, Cd 28%, N 25%"}, {"frequency_cm-1": 138, "symmetry": "E (⊥ c)", "relative_intensity": 2, "raman_active": true, "kinetic_energy": "O 73%, N 24%"}, {"frequency_cm-1": 150, "symmetry": "A (∥ c)", "relative_intensity": 0, "raman_active": true, "kinetic_energy": "O 94%", "motion": "turns NO₂ groups"}, {"frequency_cm-1": 156, "symmetry": "A (∥ c)", "relative_intensity": 0, "raman_active": true, "kinetic_energy": "O 78%, N 18%"}, {"frequency_cm-1": 165, "symmetry": "E (⊥ c)", "relative_intensity": 5, "raman_active": true, "kinetic_energy": "O 76%"}, {"frequency_cm-1": 210, "symmetry": "E (⊥ c)", "relative_intensity": 5, "raman_active": true, "kinetic_energy": "O 70%, N 22%", "motion": "shifts NO₂ groups"}, {"frequency_cm-1": 239, "symmetry": "A (∥ c)", "relative_intensity": 2, "raman_active": true, "kinetic_energy": "O 71%, N 20%", "motion": "shifts NO₂ groups"}, {"frequency_cm-1": 400, "symmetry": "A (∥ c)", "relative_intensity": 0, "raman_active": true, "kinetic_energy": "N 68%, O 32%", "motion": "turns NO₂ groups"}, {"frequency_cm-1": 403, "symmetry": "E (⊥ c)", "relative_intensity": 2, "raman_active": true, "kinetic_energy": "N 69%, O 31%", "motion": "turns NO₂ groups"}, {"frequency_cm-1": 860, "symmetry": "A (∥ c)", "relative_intensity": 1, "raman_active": true, "kinetic_energy": "O 80%, N 20%", "motion": "bends NO₂ groups"}, {"frequency_cm-1": 861, "symmetry": "E (⊥ c)", "relative_intensity": 2, "raman_active": true, "kinetic_energy": "O 80%, N 20%", "motion": "bends NO₂ groups"}, {"frequency_cm-1": 1293, "symmetry": "E (⊥ c)", "relative_intensity": 100, "raman_active": true, "kinetic_energy": "N 60%, O 40%", "motion": "stretches N–O antisymmetrically"}, {"frequency_cm-1": 1308, "symmetry": "A (∥ c)", "relative_intensity": 27, "raman_active": true, "kinetic_energy": "N 61%, O 39%", "motion": "stretches N–O antisymmetrically"}, {"frequency_cm-1": 1382, "symmetry": "A (∥ c)", "relative_intensity": 20, "raman_active": true, "kinetic_energy": "N 54%, O 46%", "motion": "stretches N–O"}, {"frequency_cm-1": 1384, "symmetry": "E (⊥ c)", "relative_intensity": 24, "raman_active": true, "kinetic_energy": "N 55%, O 45%", "motion": "stretches N–O"}]}, "structure": {"cell": {"a": 7.731, "c": 9.396}, "sites": [["Cs", "3a", 0, 0, 0], ["Cd", "3a", 0, 0, 0.4632], ["N", "9b", 0.1776, 0.3869, 0.3056], ["O", "9b", 0.0098, 0.2348, 0.2854], ["O", "9b", 0.1042, 0.7253, 0.4077]], "relaxed_in": "r²SCAN", "starting_structure": "a measured one from the Crystallography Open Database"}, "ground_state": {"method": "r²SCAN", "program": "dft", "energy_above_hull_meV_per_atom": 101, "magnetic_order": "none"}, "notes_on_the_results": {"notes": ["The Born charges, as means over directions and each element's atoms, are 1.40 for Cs, 2.39 for Cd, 0.88 for N and −1.07 for O. A line's dipole needn't follow from the mean Born charges, since their principal values run from −0.08 to 2.61 for N and from −2.03 to −0.46 for O.", "The remaining notes are on the crystal's structure and ground state.", "Learned potentials relaxed some other structures of this formula and put them higher, and DFT didn't calculate them, so one may still be lower."]}, "run_times": {"this_property": ["r²SCAN DFPT Γ-point phonons, permittivity and Born charges with their ground state (11 atoms, 108 k-points, further k-points of its own for the field's response): 19 s on 16 vCPUs (AMD EPYC)."]}}